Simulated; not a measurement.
{"formula": "CsBC3BrF9", "space_group": "P2_13", "property": "lattice thermal conductivity", "of": {"temperature_K": 300}, "method": {"name": "the phonons' Boltzmann equation with three-phonon, four-phonon and isotope scattering, and wave-like tunnelling between branches, on forces from r²SCAN", "program": "The DFT code, phono3py 4.13 and FourPhonon 1.3, with our own scripts for the force constants", "known_error": "In our tests near 300 K, some in PBEsol, crystals that were too anharmonic for this method or had imaginary modes came out at 0.3 to 4 times the measured value."}, "notes": ["An element's sites are numbered in the order in which the structure lists them.", "Wavevectors q are in the reciprocal axes of the conventional cell.", "The remaining notes are on the crystal's structure and ground state.", "The gap of a halide in r²SCAN is typically 25 to 35% too narrow, by our tests."], "caution": "Some of these results are doubtful; see the notes after them.", "structure": {"cell": {"a": 9.842}, "sites": [["Cs", "4a", 0.048, 0.048, 0.048], ["B", "4a", 0.5096, 0.5096, 0.5096], ["C", "12b", 0.0129, 0.9278, 0.6433], ["Br", "4a", 0.6297, 0.6297, 0.6297], ["F", "12b", 0.0094, 0.7361, 0.9507], ["F", "12b", 0.051, 0.3054, 0.8472], ["F", "12b", 0.0933, 0.193, 0.3599]], "relaxed_in": "r²SCAN", "starting_structure": "a measured one from the Crystallography Open Database"}, "values": {"conductivity_W_per_m_K": null}, "ground_state": {"method": "r²SCAN", "program": "dft", "energy_above_hull_meV_per_atom": 368, "magnetic_order": "none"}, "notes_on_the_results": {"notes": ["The conductivity isn't settled, since the calculation gives its phonons a mean width of 41.4% of their frequencies, counting none as over 100%, which is too wide for the method, whose limit is 8%. That width may be the method's error, since the crystal has stiff bonds, with phonons up to 1262 cm⁻¹, and where such bonds swing, as in a molecular ion, this method can overstate four-phonon scattering. Without four-phonon scattering, whose calculated rates are unsure once they are so high, the mean width would be 5.6%. The fitted force constants give no imaginary phonon.", "The solution itself came to 0.93 W/(m K), as a mean over directions. That and the figures below may be far off, and count as no values. In our tests, crystals that were too anharmonic mostly came out at 0.4 to 0.9 times their measured conductivities, but CuI at 4 times. The force constants were fitted to the forces in 24 randomly displaced supercells, with Born charges found by perturbation theory with r²SCAN.", "The heat capacity is 1.73 MJ/(m³ K). In displacements as large as classical thermal motion's, the cubic forces are 13% of the harmonic ones. The strongest bonds set that figure, which says little of a loosely held atom. Over all the modes, most of which carry little heat, the phonons' widths are on average 41.4% of their frequencies, and would be 5.6% without four-phonon scattering. Four-phonon collisions make 48% of the scattering of those that carry the heat.", "Half of the heat is carried by phonons below 14 cm⁻¹, and nine tenths below 24, in a spectrum that reaches 1262 and whose widest gap runs from 311 to 508. Half is carried by free paths of over 1.9 nm, in modes that hold 0.32% of the heat capacity. Half is carried by phonons that are faster than 1.0 km/s, and half by those that live longer than 1.7 ps. These medians follow whichever modes still carry the heat, so more scattering can raise them.", "By frequency, 34% of the heat is carried below 10 cm⁻¹, and from there, in steps of 5 cm⁻¹, the shares are 26, 20, 11, 3 and 1%, with 5% above 35. By branch, counted from the lowest at each wavevector, the first 6 carry 45, 27, 17, 3, 1 and 0%, and the other 174 together 7%.", "These are the 8 modes with the largest shares of the heat on this mesh of 125 wavevectors, each with its number of equivalent wavevectors, its frequency, speed and lifetime, and their joint share: branch 1 at q = (1/5, 0, 0), ×6, 5 cm⁻¹, 1.1 km/s, 8.5 ps, 15.6%; branch 1 at q = (1/5, 1/5, 0), ×12, 10 cm⁻¹, 1.1 km/s, 3.0 ps, 10.8%; branch 2 at q = (1/5, 0, 0), ×6, 8 cm⁻¹, 0.95 km/s, 5.1 ps, 7.5%; branch 2 at q = (1/5, 1/5, 0), ×12, 12 cm⁻¹, 1.2 km/s, 1.8 ps, 7.3%; branch 3 at q = (1/5, 0, 0), ×6, 14 cm⁻¹, 1.7 km/s, 1.4 ps, 6.5%; branch 3 at q = (1/5, 1/5, 0), ×12, 19 cm⁻¹, 1.5 km/s, 0.83 ps, 5.3%; branch 1 at q = (2/5, 0, 1/5), ×12, 15 cm⁻¹, 1.0 km/s, 1.8 ps, 4.2%; branch 2 at q = (2/5, 1/5, 1/5), ×24, 19 cm⁻¹, 0.96 km/s, 0.84 ps, 3.3%. The modes nearest Γ also stand for the longer waves that the mesh misses, so their shares, and those of the lowest frequencies, depend on the mesh. The four-phonon rates are sampled at random, so the lifetime and share of a mode that is scattered mostly that way can be far off.", "It would be 4% higher without four-phonon scattering, the same with one isotope of each element, and the same by relaxation times, which treat every collision as resisting the flow. Tunnelling between modes gives 98% of it, or 0.91 W/(m K), which is left out of the shares of the heat above. In grains of 100 nm, whose walls scatter every phonon, it is 0.93 W/(m K), or 100% as much. That includes 0.91 W/(m K) of tunnelling, which was calculated again with the walls' scattering added to the modes' widths. Of the heat in those grains, tunnelling aside, half is carried below 14 cm⁻¹ and nine tenths below 24, and the lowest three branches carry 88%. Tunnelling isn't calculated again for the mean values without four-phonon scattering and with one isotope of each element, but is held at 0.91 W/(m K).", "By the fitted force constants, the lowest optical mode at Γ is 25 cm⁻¹, with 44% of its kinetic energy on F (18% on F1 and 13% on F3), 35% on Cs and 11% on Br; and the lowest mode of the waves that double the cell, at X, is 16 cm⁻¹, moving the atoms mostly across the wavevector, with 42% of its kinetic energy on F (15% on F1 and 14% on F2), 33% on Cs and 16% on Br. Under 40 cm⁻¹ the fit can be off by tens of cm⁻¹, and can hide a weak instability. A mode can be low because its atoms are heavy, so these shares needn't show which atom is held most loosely.", "At 300 K its phonons are strongly damped. Heat then also shifts their frequencies, which is left out, and can change the value by a third or more. The widths and the four-phonon share may be too high, and the conductivity too low, since the crystal has stiff bonds, with phonons up to 1262 cm⁻¹, and where such bonds swing, as in a molecular ion, this method can overstate four-phonon scattering.", "In its harmonic spectrum, by frozen waves, a mode at Γ or on the zone's boundary is too soft, beside the calculation's noise, to be sure of its frequency or that it's real."]}, "run_times": {"this_property": ["Drawing of randomly displaced supercells: 4 s on 4 vCPUs (AMD EPYC).", "r²SCAN single point, 28 runs: from 20 s (240 atoms, 1 k-point) to 80 s (240 atoms, 2 k-points) on 16 vCPUs (Intel Xeon), summing to 21 min.", "r²SCAN DFPT permittivity and Born charges with their ground state (60 atoms, 3×3×3 k-mesh, further k-points of its own for the field's response): 50 s on 16 vCPUs (Intel Xeon).", "phono3py and FourPhonon, phonon Boltzmann transport with three-phonon scattering and randomly sampled four-phonon processes, after a fit of force constants to given forces (60 atoms, 125 three-phonon q-points): 6.2 min on 16 vCPUs (AMD EPYC).", "Together these used 7.5 vCPU-hours."]}}